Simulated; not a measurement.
{"film": "amorphous In–Zn oxide (In:Zn = 1:2)", "defect": "one added H", "series": "Added H atoms in amorphous In–Zn oxide (In:Zn = 1:2), from site to site", "method": "Plane-wave PAW DFT in our DFT code, at the one k-point (¼, ¼, ¼) and at the film's own fixed lattice. r²SCAN found the structures, with the middle of a smooth cutoff at 330 eV in the searches and then at 540 eV. HSE06, DD-PBE0 and HISS are single points at those structures, at 510 eV. DD-PBE0 has 1/ε∞ = 0.249 of exact exchange, by the film's calculated ε∞, and HISS is a double range-separated hybrid. An even number of electrons was relaxed without spin, and then tested for a lower magnetic state in r²SCAN, but in the hybrids only at saddles with a narrow gap. \"HSE06, relaxed\" is no single point, but has each structure converged again in HSE06. At each charge DFT relaxed starting structures about the site, and for a full shell that stayed there a learned potential proposed more. The lowest form at the site was taken, which needn't be the lowest in the cell. Where hops were searched, it then settled, step by step, into any lower minimum that it reaches with its electrons kept, either over less than 0.2 eV or, if that minimum is no hop away, by a way no higher than its lowest hop. Values are for the settled form unless they say otherwise. H was searched throughout one sphere, of radius 3.5 Å about an O, so its forms lie at different places. At +1 it's a hydroxyl. At −1 it was searched as H⁻ on metal, and separately as a hydroxyl beside two electrons that metals trap within 4.2 Å of the H, and a level takes the lower of those in each method unless it says otherwise. That second search mostly began by drawing two metals together as the O between them made way. It had no learned potential, hops or settling, so how fast its form arises is unknown, and charge 0 wasn't started from it. A formation energy has the Fermi level at the conduction edge, counts O from ½O₂ and H from ½H₂ at rest, and has Kumagai and Oba's correction for a charge's images. A level (q/q′) is the Fermi level at which those charges tie. Levels are counted from the same method's conduction edge in the perfect cell, with its atoms at rest, so a negative one is in the gap and a positive one in the band. That edge is at Γ, from a 2×2×2 mesh. Electrons that spread over more than a quarter of the atoms are the band's, and give no value. Atoms' shares and charges, lengths and harmonic wavenumbers are r²SCAN's. A free energy adds the ideal gas and three modes for each atom that comes or goes, and no other change in the film's vibrations or edges. To see whether the glass itself had relaxed, each full shell's form was undone, with any missing O put back in the best of up to 25 holes. A form one hop away wasn't, and may include such a gain. It's the end of one of the lowest few hops, and others may end lower. In, Ga and Zn count as bonded to O within 2.65, 2.35 and 2.5 Å, and to H within 2.45, 2.2 and 2.25. A bond to O is broken or made if it passes that by 0.15 Å on both sides. Coordinates are in Å from the O, the vacant site, the H or the middle of two H.", "film's_making": "The film is modelled by 7 cubic, periodic and stoichiometric cells of 156 atoms, with no surface and no hydrogen of their own. A learned potential cooled each from a melt, at 10 K/ps from 1,900 to 700 K, at no pressure. 1 more of this film's cells was dropped for beginning to crystallise. r²SCAN relaxed the cells to zero pressure, though a cube keeps a shear stress of about 1 GPa, and aged them: it put a vacancy (neutral, and +2) or a proton at each O, or a hydride beside each metal atom, relaxed, undid that and relaxed again, and kept any form that was over 0.04 eV lower with no O–O or metal–metal bond. A wider search can still find lower ones. A sputtered or ALD film isn't made so, and its structure may differ.", "known_errors": "At 34 sites r²SCAN's search was repeated with twice the effort and another seed. Of their 60 forms, 49 kept their energy within 0.05 eV. Seven came out lower, by up to 0.4 eV (about 30% of r²SCAN's gap), and four higher, by up to 0.75. Forms in five compositions were relaxed again in cells eight times as large, in r²SCAN at the lower cutoff and with no new search. Some bare vacancies then gave their electrons to the band, and fell by 0.4 to 1.5 eV (30% of r²SCAN's gap or more), so the small cell can hold forms that a film wouldn't. They were all three neutral ones whose filled level lay within 0.3 eV of the conduction edge, three of 13 from there to 0.7, and seven of nine at +1 within 0.6, but none of 13 deeper forms. With electrons kept at the defect, 39 levels moved by 0.05 eV (root mean square; 4% of that gap), and 81 formation energies by 0.06, but 20 others, in which more than five atoms move over 0.5 Å, by 0.18 (15%). At the same structures, 16 r²SCAN levels differed in VASP by 0.04 eV, and 40 formation energies by 0.07 (root mean squares; 3 and 5% of the gap). From each method's conduction edge, 29 levels lay on average 0.57 eV higher in r²SCAN than in the RPA with G₀W₀'s edge, and 0.40 higher in HSE06 (19 and 14% of G₀W₀'s gap). DD-PBE0's and HISS's differed from the RPA's by 2 and 5% of it (root mean squares), though their gaps are 17% wider. Those tests were made before the hydroxyl was searched at −1. With about twice the starts its energy stayed within 0.05 eV at 17 of 24 sites, fell at six, by up to 0.3 eV (about 25% of r²SCAN's gap), and rose at one, by 0.4. A site then also starts from the whole cell's other minima, which lowered about one in eight, by a median of 0.3 eV and up to 1.2. Others may be missed by as much. In cells eight times as large, 20 forms with two electrons trapped beside one H were relaxed again too. Five of the nine whose filled level lay over r²SCAN's conduction edge or within 0.3 eV of it gave them to the band, but none of 11 deeper ones. With their electrons kept, their levels moved by 0.05 eV (root mean square; 3% of r²SCAN's gap). With the hydroxyl, 13 r²SCAN levels differed in VASP by 0.02 eV (2% of the gap), and 11 lay on average 0.57 eV over the RPA's, HSE06's 0.36 over, DD-PBE0's 0.04 under and HISS's 0.06 over (19, 12, 1 and 2% of G₀W₀'s gap). The correction for images puts its whole charge at the H, which by a model of two point charges lowers its level by about 0.02 eV.", "lab_check": "We found no measured thermodynamic level or formation energy of this defect in an amorphous film, so those and their trends with composition are unchecked. r²SCAN and HSE06 make H a shallow donor in crystalline ZnO, In₂O₃ and β-Ga₂O₃, as H or muonium is observed to be, while DD-PBE0 and HISS put its (+1/−1) level 0.3 eV under β-Ga₂O₃'s conduction edge. In dense amorphous InGaZnO₄ each method makes the lowest H⁺ stabler than the lowest H⁻ up to the conduction edge, in all eight cells, and in HSE06 no neutral atom was stable at any of 58 sites, as measured carriers and muons imply. A hydroxyl beside two trapped electrons, which was searched after that check, is stabler than the cell's lowest H⁺ at the edge in one of them in DD-PBE0 and HISS, and in none in r²SCAN or HSE06. With no bar set, H⁻'s filled level there (at the 50 or so sites where it stood out from the valence band) was on average 27% shallower in HSE06 than a measured state that grows with H but may be OH's, and 3 to 6% deeper in HISS and DD-PBE0. Five of hydrogen's harmonic wavenumbers in crystalline ZnO and In₂O₃ were 5.3% from measured ones in r²SCAN (root mean square, with the stretches' anharmonicity taken out), which just misses our bar of 5%. HSE06's gap of amorphous InGaZnO₄ is 21% under measured ones, and DD-PBE0's and HISS's are 8 to 9% over.", "cell": {"atoms": "In24 Zn48 O84", "side_Å": 12.46, "film's_density_g/cm³": 6.17}, "site": "cell 1, site 143, an O that was chosen at random, apart from its cell's others", "cell's_gap_eV": {"r²SCAN": 0.96, "HSE06": 2.05, "DD-PBE0": 2.73, "HISS": 2.94, "HSE06, relaxed": 2.13}, "calculated_static_permittivity_in_the_correction": 14.1, "charges": [{"charge": "+1", "starting_structures": "60, of which 6 went to another place or bonding", "hydrogen_is": "a hydroxyl", "hydrogen": [{"nearest_O_Å": 0.98, "next_O_Å": 1.8, "between_those_O_Å": 2.72, "nearest_O's_metals": "In at 2.09 Å (5 O), In at 2.17 Å (6 O)", "Bader_charge_e": 0.61}], "from_the_chosen_site_Å": 2.84, "film's_change": {"furthest_move": "O by 0.44 Å", "bonds_broken": "1 Zn–O"}, "atoms_within_3.5_Å_xyz": "H 0.00 0.00 0.00; O 0.66 -0.62 0.39; O -1.47 1.03 -0.02; Zn -2.05 -0.63 0.83; In 2.26 0.50 1.16; O -1.67 -2.22 -0.18; In 0.39 -2.77 0.36; In -1.71 1.13 -2.09; O 0.99 1.92 2.28; Zn 0.10 0.30 3.15; O 0.15 2.10 -2.49; O 2.48 2.12 -0.14; Zn -1.62 2.77 0.67; O -1.62 -0.47 2.83; O -1.61 -0.85 -2.88", "H's_wavenumbers_cm⁻¹": [3395, 1112, 655], "formation_energy_eV": {"r²SCAN": -1.3, "HSE06": -1.12, "DD-PBE0": -0.83, "HISS": -0.8, "HSE06, relaxed": -1.1}, "of_which_the_images'_correction_in_r²SCAN_eV": 0.11}, {"charge": "0", "searched_without": "any start from the hydroxyl beside trapped electrons, which with one electron may be a form too, and the lowest", "starting_structures": "2, of which 1 gave electrons to the conduction band", "hydrogen_is": "H on metal", "hydrogen": [{"nearest_O_Å": 2.353, "its_metals": "Zn at 1.66 Å (3 O), In at 2.18 Å (5 O)", "Bader_charge_e": -0.2}], "from_the_chosen_site_Å": 2.51, "film's_change": {"furthest_move": "O by 0.92 Å", "move_over_0.5_Å": "2 O and 1 Zn", "bonds_broken": "2 Zn–O", "bonds_made": "2 Zn–O"}, "formation_energy_eV": {"r²SCAN": 2.21, "HSE06": 2.58, "DD-PBE0": 2.59, "HISS": 2.69}}, {"charge": "−1", "searched_as": "H⁻ on metal", "starting_structures": "45, of which 6 went to another place or bonding and 12 gave electrons to the conduction band", "hydrogen_is": "H on metal", "hydrogen": [{"nearest_O_Å": 2.393, "its_metals": "Zn at 1.60 Å (3 O), In at 1.96 Å (5 O)", "Bader_charge_e": -0.44}], "from_the_chosen_site_Å": 2.6, "film's_change": {"furthest_move": "O by 1.06 Å", "move_over_0.5_Å": "2 O and 1 Zn", "bonds_broken": "2 Zn–O", "bonds_made": "2 Zn–O"}, "atoms_within_3.5_Å_xyz": "H 0.00 0.00 0.00; Zn 1.36 -0.78 -0.32; In -1.11 0.72 -1.44; Zn -0.96 1.63 1.37; O -2.29 0.44 0.56; O -0.25 2.42 -0.34; O -1.66 -1.38 -1.43; O 2.32 0.61 -1.25; O 2.11 -0.91 1.51; Zn -2.23 -1.59 0.37; O 0.91 -2.70 -0.44; O -0.04 0.90 2.89; O -1.22 -2.09 1.90; In 0.86 -2.57 1.80; In 1.97 2.56 -0.45; Zn 2.02 0.86 2.45; O 0.00 1.36 -3.15", "H's_wavenumbers_cm⁻¹": [1771, 837, 703], "highest_filled_Kohn–Sham_level_with_over_8%_on_H,_where_near_or_over_the_valence_edge_eV": {"r²SCAN": -0.65, "HSE06": -1.59, "DD-PBE0": -2.26, "HISS": -2.38, "HSE06, relaxed": -1.64}, "formation_energy_eV": {"r²SCAN": 1.51, "HSE06": 1.34, "DD-PBE0": 1.04, "HISS": 0.86, "HSE06, relaxed": 1.31}, "of_which_the_images'_correction_in_r²SCAN_eV": 0.11, "to_add_for_a_free_energy_eV": {"for its H, against 0.05 bar of H₂": {"100 °C": 0.32}}}, {"charge": "−1", "searched_as": "a hydroxyl beside two trapped electrons", "starting_structures": "95, of which 74 gave electrons to the conduction band and 5 went to another place or bonding", "hydrogen_is": "a hydroxyl", "hydrogen": [{"nearest_O_Å": 0.985, "next_O_Å": 1.76, "between_those_O_Å": 2.68, "nearest_O's_metals": "Zn at 2.03 Å (4 O), In at 2.20 Å (6 O)", "Bader_charge_e": 0.59}], "trapped_electrons": {"of_the_highest_filled_level": "In with 5 O has 13% (and gains 0.48 e), Zn with 3 O has 13% (and gains 0.38 e), Zn with 3 O has 10% (and gains 0.26 e)", "closest_of_those_metals": "Zn–Zn at 2.65 Å, against 2.91 in the perfect film"}, "from_the_chosen_site_Å": 3.3, "film's_change": {"furthest_move": "O by 1.78 Å", "move_over_0.5_Å": "1 O and 1 Zn", "bonds_broken": "1 In–O and 3 Zn–O", "bonds_made": "1 Zn–O"}, "atoms_within_3.5_Å_xyz": "H 0.00 0.00 0.00; O 0.53 0.07 -0.82; O -0.35 -0.60 1.62; Zn -0.38 -1.35 -1.95; In 1.42 0.45 1.91; In 1.39 2.04 -1.28; O -2.38 1.31 0.80; O 1.79 2.21 0.78; Zn -2.45 -0.45 1.60; In -0.28 -2.68 1.28; O 0.46 -2.85 -1.02; In -2.46 1.36 -1.24; O -0.68 2.42 -1.76; O -2.28 -0.65 -2.00; O -2.35 -2.16 0.57; O 3.27 -0.23 1.21", "H's_wavenumbers_cm⁻¹": [3283, 1157, 672], "trapped_electrons'_Kohn–Sham_level_eV": {"r²SCAN": -0.15, "HSE06": -0.74, "DD-PBE0": -1.38, "HISS": -1.25, "HSE06, relaxed": -0.8}, "formation_energy_eV": {"r²SCAN": 1.72, "HSE06": 1.48, "DD-PBE0": 1.18, "HISS": 1.24, "HSE06, relaxed": 1.44}, "of_which_the_images'_correction_in_r²SCAN_eV": 0.07, "to_add_for_a_free_energy_eV": {"for its H, against 0.05 bar of H₂": {"100 °C": 0.43}}, "relaxed_at_+1,_in_r²SCAN_at_the_lower_cutoff": {"over_the_form_given_at_+1_eV": 0.58, "film's_furthest_atom_from_its_first_place_Å": 0.35}}], "level_(+1/−1)_from_the_conduction_edge_eV": {"r²SCAN": 1.4, "HSE06": 1.23, "DD-PBE0": 0.93, "HISS": 0.83, "HSE06, relaxed": 1.2}, "that_level_with_each_form_at_−1_eV": {"searched as H⁻ on metal": {"r²SCAN": 1.4, "HSE06": 1.23, "DD-PBE0": 0.93, "HISS": 0.83, "HSE06, relaxed": 1.2}, "searched as a hydroxyl beside two trapped electrons": {"r²SCAN": 1.51, "HSE06": 1.3, "DD-PBE0": 1.01, "HISS": 1.02, "HSE06, relaxed": 1.27}}, "stable_charge_at_the_conduction_edge,_before_any_hop": {"r²SCAN": "+1", "HSE06": "+1", "DD-PBE0": "+1", "HISS": "+1", "HSE06, relaxed": "+1"}, "those_methods_agree_on_it": true, "notes": ["At charge 0, relaxing in HSE06 led to another structure, with a move of 0.9 Å, so that has no value.", "In the second form at −1, in r²SCAN, the highest filled level lies over the conduction edge or within 0.3 eV of it, so in a larger cell the band may take its electrons."], "note_on_the_runs": "A run of rough relaxations has up to four, with the time of all and the steps of the longest.", "run_times": ["rough r²SCAN relaxations of a search, in our DFT code, 32 runs (156 to 157 atoms): 57 to 468 s each on 8 vCPUs (AMD EPYC).", "relaxations with a learned potential, and not DFT, 2 runs (157 atoms): 5 to 6 s each on one shared H100.", "r²SCAN relaxation and single point, in our DFT code, 5 runs (156 to 157 atoms): 123 to 367 s each on 8 vCPUs (AMD EPYC).", "single points in HSE06, DD-PBE0, HISS, with the search for lower states, in our DFT code, 4 runs (156 to 157 atoms): 34 to 88 s each on one H200.", "HSE06 relaxation and single point, in our DFT code, 4 runs (156 to 157 atoms): 18 to 42 s each on one H200.", "r²SCAN force constants by finite differences, in our DFT code, 3 runs (157 atoms): 223 to 326 s each on 8 vCPUs (AMD EPYC).", "the molecule H₂ in each method, in our DFT code (2 atoms): 80 s on one H200.", "rough r²SCAN relaxations of a search, in our DFT code, 26 runs (156 to 157 atoms): 204 to 1,842 s each on 4 vCPUs (AMD EPYC, Intel Xeon).", "single points in HSE06, DD-PBE0, HISS, with the search for lower states, in our DFT code (157 atoms): 1,418 s on 16 vCPUs (Intel Xeon).", "HSE06 relaxation and single point, in our DFT code (157 atoms): 718 s on 16 vCPUs (Intel Xeon).", "rough r²SCAN relaxations of a search, in our DFT code (156 atoms): 11 s on one H200.", "r²SCAN relaxation and single point, in our DFT code (156 atoms): 20 s on one H200.", "single points in r²SCAN, HSE06, DD-PBE0, HISS, with the search for lower states, in our DFT code (156 atoms): 101 s on one H200.", "single points in HSE06, with the search for lower states, in our DFT code (156 atoms): 31 s on one H200."]}